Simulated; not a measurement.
{"formula": "BaAgScF6", "space_group": "P-31c", "property": "effective masses", "method": {"name": "r²SCAN without spin–orbit coupling or phonons, as the bare bands' conductivity masses, averaged over each edge's carriers at 300 K", "program": "The DFT code and BoltzTraP2 26.3.1", "known_error": "We have no test on bands as narrow as its holes', whose masses depend strongly on the functional, and whose real carriers often hop as small polarons, while in our tests the electrons' masses of 12 semiconductors were 8% off HSE06's."}, "notes": ["A carrier's mass is the harmonic mean over directions.", "The distance to the next band is the least at one k-point, among the states within 0.1 eV of the edge.", "A density-of-states mass gives the effective density of states at 300 K, and can lie under the conductivity mass where a band isn't parabolic.", "Spin–orbit coupling splits a degenerate valence top, and can make the holes' density-of-states mass lighter.", "Values are capped at 50 mₑ. A heavier mass is only rough, and the interpolation's noise can make it far too light.", "The remaining notes are on the crystal's structure and ground state.", "r²SCAN puts Cu's and Ag's filled d levels too high, so such a compound's gap is typically 1 to 2 eV too narrow, and can close."], "caution": "Some of these results are doubtful; see the notes after them.", "structure": {"cell": {"a": 5.916, "c": 10.698}, "sites": [["Ag", "2c", "1/3", "2/3", 0.25], ["Ba", "2b", 0, 0, 0], ["Sc", "2d", "2/3", "1/3", 0.25], ["F", "12i", 0.0542, 0.3837, 0.6423]], "relaxed_in": "r²SCAN", "starting_structure": "a calculated one from the Alexandria database"}, "values": {"electron_mass_mₑ": 0.66, "electron_masses_by_direction_mₑ": {"in the ab plane": 0.64, "along c": 0.71}, "electron_density_of_states_mass_mₑ": 0.65, "effective_density_of_conduction_states_at_300_K_per_cm3": 1.3e+19, "conduction_bottom_at": "Γ", "distance_to_the_next_conduction_band_eV": 0.79, "hole_mass_mₑ": "over 50", "hole_masses_by_direction_mₑ": {"in the ab plane": "over 50", "along c": "over 50"}, "hole_density_of_states_mass_mₑ": 42, "effective_density_of_valence_states_at_300_K_per_cm3": 6.8e+21, "valence_top_at": "Γ", "distance_to_the_next_valence_band_eV": 0.0}, "ground_state": {"method": "r²SCAN", "program": "dft", "energy_above_hull_meV_per_atom": 68, "magnetic_order": "none"}, "notes_on_the_results": {"notes": ["Holes, whose edge lies at Γ: 82 mₑ in the ab plane and 190 along c, with a harmonic mean of 100. Their density-of-states mass, with all bands and valleys, is 42.0 mₑ. Two bands meet at the edge.", "A check of the slopes at some points suggests that the interpolation makes the holes about 8% too heavy."]}, "run_times": {"this_property": ["r²SCAN single point with band energies (18 atoms, 48 k-points, bands at 28 k-points): 22 s on 4 vCPUs (AMD EPYC).", "r²SCAN single point with band energies, 4 runs (18 atoms, 48 k-points): from 9 s (bands at 54 k-points) to 28 s (bands at 320 k-points) on 16 vCPUs (AMD EPYC), summing to 69 s.", "BoltzTraP2, band interpolation and Boltzmann transport (18 atoms, 6 bands, 115 irreducible k-points): 4 s on 4 vCPUs (AMD EPYC).", "Together these used 20 vCPU-minutes."]}}